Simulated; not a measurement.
{"formula": "RbCaPuBr6", "space_group": "P-31c", "property": "magnetic ground state among collinear orders", "method": {"name": "r²SCAN+U (U = 1 eV on Pu)", "program": "dft", "known_error": "Our tests don't give its error for the magnetic order of a compound of Np or Pu, and it can choose the wrong order, or give one to a crystal that really has none."}, "notes": ["The moments are spins alone, and a site's is that within a sphere whose radius is about 0.4 of its atom's shortest bond.", "The values with spin–orbit coupling rest on a further run, with no atom moved and the spins started along c. All the others leave it out. A small change in an actinide's spin doesn't show that the coupling matters little.", "The moments on plutonium are the spins alone, without the orbital moment, which opposes the spin and is usually as large or larger. The real moments on plutonium, and their order, may be quite different, or they may vanish. With five 5f electrons plutonium's real moment is about 1 μB at most, and with six it is zero, so a larger spin here doesn't mean a larger real moment.", "With spin–orbit coupling a gap in r²SCAN+U is usually too narrow, so it needn't be nearer the real one than the gap without."], "caution": "Some of these results are doubtful; see the notes after them.", "structure": {"cell": {"a": 7.54, "c": 14.703}, "sites": [["Rb", "2b", 0, 0, 0], ["Ca", "2c", "1/3", "2/3", 0.25], ["Pu", "2d", "2/3", "1/3", 0.25], ["Br", "12i", 0.0007, 0.3711, 0.6383]], "relaxed_in": "r²SCAN+U (U = 1 eV on Pu)", "starting_structure": "a calculated one from the Alexandria database"}, "values": {"magnetic_order": "ferromagnetic", "kind_of_order_is_decided_in_this_method": false, "net_moment_μB_per_formula_unit": 5.0, "magnetisation_T": 0.16, "site_moments_μB": {"Pu": 4.81}, "with_spin_orbit": {"sizes_of_spin_moments_μB": {"Pu": 4.65}, "net_spin_moment_μB_per_formula_unit": 4.86}, "without_it_on_the_same_k_points": {"sizes_of_spin_moments_μB": {"Pu": 4.81}, "net_spin_moment_μB_per_formula_unit": 5.0}}, "ground_state": {"method": "r²SCAN+U", "program": "dft", "energy_above_hull_meV_per_atom": 7}, "notes_on_the_results": {"notes": ["The magnetic order is undecided, since the lowest states are too close to rank with confidence. One of them has opposed spins and no net moment, and the values are for another. The spins lie 7.5 Å or more apart and hardly couple, so they would be paramagnetic at all but the lowest temperatures.", "This is the lowest state found from nine collinear starts. With the full k-points, and relaxed only where that promised a gain, the best other state, in which the share of Pu–Pu pairs that are opposed is none at 7.54 Å and all at 8.53 Å, lies within 0.1 meV per Pu of it.", "An order of the f orbitals strains the crystal by up to 0.2% and shifts atoms by up to 0.03 Å, which is averaged out in the structure that is given.", "The electrons with a U may settle in several states, and this is the lowest that a search found in this cell. The orbitals with a U have less symmetry than the starting structure, and the atoms were free to follow. A run that starts from free atoms' orbitals, with high parallel spins, ends instead in a metal. That lies 56 meV per atom above the lowest state that a search of the orbitals finds, with both on a starting guess that a learned potential had relaxed and DFT hadn't."]}}